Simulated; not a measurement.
{"material": "amorphous SiO₂/largely crystalline HfO₂ with an oxide layer of 50% Hg and 50% Mo", "family": "dipole layers between amorphous silica and largely crystalline hafnia", "design": {"dopant": "Mo", "codopant": "Hg", "share": 50}, "added_cations_1e14_per_cm2": {"Hg": 3.63, "Mo": 3.63}, "method": "Learned potentials made this structure. NEP89 quenched the two films, and PET-MAD relaxed them, and then, with every mass set to 25 u, melted the middle of the stack at 5000 K, held it at 3200 K for 4.5 ps, cooled it to 1400 K in 9 ps and then to 100 K, and relaxed it. r²SCAN at 500 eV (PAW, Γ point, dipole correction) then relaxed it for up to 12 steps, towards 0.12 eV/Å. Atoms tagged 0 stayed where the potentials put them, and those tagged 2 moved as one body. The undoped stacks' and crystalline oxides' values were calculated beforehand in the DFT code, with the same PAW files. A threshold shift is the vacuum step of a blank, which is the same stack with a layer of HfO₂, less this stack's.", "check_against_measurements": "This method missed its check: for six elements, differences between mean shifts were 0.32 V off, where 0.25 was allowed and predicting no change gives 0.44. That supports a large change's direction, and not its size. The other quantities are unchecked. No measured shift was compared for Hg. No measured shift was compared for Mo.", "limits": "There is no silicon channel, gate metal or fixed charge, and the layer was put at the interface by hand. The potentials have no explicit long-range electrostatics. PET-MAD's energies favour large dipoles more than r²SCAN's do, so it probably exaggerates differences between layers. The slab's free faces can set its gap. The melt's height is fixed by an assumed volume for each oxide, which the added thickness mostly repeats.", "note": "This is one small glass. Its step scatters from glass to glass by 0.6 to 1.2 V, depending on the layer, so only the mean of many is a prediction. A state's shares are as the DFT code divides it among the atoms, and another division would give other shares.", "zero_of_the_shifts": "The blank only adds HfO₂ to HfO₂, which should shift nothing, yet its vacuum step lies 0.26 ± 0.05 V from that of the stack with no layer, for an unknown cause. So the zero of these shifts is unsure by about that much, and those from the blank were mostly more negative than the measured ones.", "threshold_shift_of_all_cells_V": {"mean": -0.669, "standard_error": 0.073, "cells": 98, "mean_from_the_stack_with_no_layer": -0.416}, "r2SCAN": {"vacuum_step_hafnia_less_silica_eV": -0.256, "slab_gap_eV": 0.394, "highest_filled_state_shares": {"O": 0.95, "Si": 0.0, "Hf": 0.05, "Hg": 0.0, "Mo": 0.0}, "lowest_empty_state_shares": {"O": 0.39, "Si": 0.0, "Hf": 0.01, "Hg": 0.5, "Mo": 0.1}, "threshold_shift_V": -1.639, "largest_force_left_eV_per_angstrom": 2.517, "dopants": {"Hg": {"effective_coordination_number": 2.47, "oxygen_bond_angstrom": 2.091, "share_of_its_oxygens_on_Si": 0.56, "share_of_its_oxygens_on_Hf": 0.22}, "Mo": {"effective_coordination_number": 3.96, "oxygen_bond_angstrom": 1.795, "share_of_its_oxygens_on_Si": 0.06, "share_of_its_oxygens_on_Hf": 0.59}}, "Si_O_Si_bridges": 43, "oxygens_on_one_Si": 10, "O_O_bonds": 0}, "structure_from_the_learned_potentials": {"cell_angstrom": [10.5, 10.5, 30.0], "elements": "O O O O Si Si O Si Si Si Si O O Si O O O O Si O O O Si O O O Si Si O Si Si Si Si O O O O Si O O O Si O Si O O O O Si O O O O O O Si Si O Si O O O O O Si O O O O Si O O Hf O O O O O O O O O O O O O O Hf O Hf O Hf O O Hf O O O O O Hf Hf O Hf O O O O O Hf O Hf Hf Hf O Hf O Hf O Hf O O O O O O Hf Hf Hf O Hf O O O Hf Hf Hf O O O O Hf Hf O Hg O Hg O Hg O O O Mo Mo O O O O Mo O O O Hg O O O Mo O", "tags": "111001101011111101001001001001000101011101111011100000110100111010100101112111121122211222112212121121212222222112221212121211122212112121121112111111111111111111111111", "positions_angstrom": [[1.018, 2.391, 9.384], [3.798, 5.19, 11.971], [2.584, 8.956, 16.858], [1.158, 9.436, 7.316], [10.282, 9.322, 8.122], [7.492, 3.491, 11.788], [4.544, 7.96, 11.193], [3.871, 9.848, 6.63], [0.772, 0.911, 10.122], [7.702, 5.45, 6.582], [3.705, 0.293, 9.535], [6.351, 6.179, 11.004], [5.894, 3.526, 11.65], [7.798, 6.288, 11.745], [8.095, 2.179, 12.487], [1.409, 4.499, 11.127], [6.388, 6.367, 6.383], [10.458, 1.259, 11.471], [8.786, 3.986, 8.975], [4.925, 8.612, 6.46], [10.257, 4.607, 9.14], [4.45, 1.598, 8.952], [5.206, 7.167, 7.143], [8.528, 10.114, 12.042], [5.641, 7.363, 8.708], [8.546, 9.056, 5.542], [9.234, 0.206, 17.475], [4.771, 2.083, 7.439], [7.656, 3.997, 5.847], [1.192, 4.033, 9.589], [1.164, 9.407, 5.704], [3.706, 4.853, 8.039], [9.131, 0.048, 5.945], [4.592, 4.561, 9.454], [3.899, 6.18, 7.103], [8.104, 3.457, 10.291], [9.299, 10.493, 7.575], [2.246, 5.654, 11.966], [6.019, 9.492, 12.811], [7.828, 10.187, 16.89], [9.624, 7.906, 7.662], [7.378, 9.018, 12.068], [10.48, 0.174, 16.422], [9.205, 1.006, 12.502], [4.702, 10.398, 10.72], [0.422, 7.996, 5.296], [2.284, 0.399, 10.292], [6.966, 8.68, 10.519], [5.82, 7.531, 10.285], [3.931, 3.467, 7.207], [6.352, 2.299, 7.306], [4.395, 0.877, 6.395], [0.125, 0.099, 5.239], [2.744, 9.601, 5.446], [8.791, 6.545, 10.506], [0.297, 1.146, 15.142], [9.46, 7.758, 6.026], [1.474, 2.767, 17.764], [7.792, 2.586, 6.653], [8.871, 6.288, 5.806], [7.99, 4.872, 12.521], [1.49, 5.719, 13.441], [0.244, 7.812, 16.033], [8.246, 1.367, 5.663], [4.603, 9.394, 11.99], [8.867, 2.793, 7.864], [9.756, 0.743, 13.973], [2.251, 5.004, 8.737], [7.91, 5.144, 8.187], [4.469, 3.994, 11.031], [3.472, 9.816, 8.218], [0.061, 9.98, 9.591], [2.021, 1.9, 19.587], [3.121, 2.617, 21.15], [1.531, 9.487, 24.758], [3.195, 5.908, 21.167], [8.006, 7.575, 19.159], [0.426, 7.641, 18.885], [5.445, 6.156, 19.985], [6.773, 5.988, 24.761], [2.954, 7.535, 19.135], [9.282, 9.832, 18.85], [1.845, 7.736, 22.942], [9.588, 9.492, 24.709], [9.585, 5.996, 24.716], [1.824, 1.026, 14.595], [0.3, 4.813, 18.844], [5.626, 0.739, 24.33], [4.376, 4.246, 22.748], [8.218, 5.992, 23.239], [3.387, 9.56, 21.188], [4.239, 7.802, 20.589], [4.375, 0.739, 22.743], [7.101, 4.241, 22.946], [3.056, 4.027, 17.082], [7.1, 0.74, 22.945], [1.985, 5.994, 17.215], [4.331, 5.999, 24.707], [5.684, 2.492, 20.819], [4.182, 2.558, 16.492], [5.629, 4.24, 24.333], [4.901, 0.518, 20.601], [7.099, 7.741, 22.948], [4.532, 4.175, 20.575], [1.848, 0.739, 22.941], [9.628, 0.74, 22.755], [9.587, 2.49, 24.71], [6.774, 9.491, 24.761], [1.846, 4.243, 22.936], [2.963, 9.488, 23.225], [4.332, 9.491, 24.698], [9.65, 0.75, 20.486], [10.028, 3.54, 17.534], [0.383, 0.738, 24.336], [9.627, 4.243, 22.756], [5.625, 7.74, 24.334], [0.971, 0.291, 19.999], [0.384, 4.239, 24.337], [3.476, 2.72, 11.229], [0.381, 7.737, 24.34], [9.287, 1.683, 18.25], [1.53, 5.985, 24.76], [0.344, 2.68, 20.537], [1.53, 2.492, 24.753], [0.009, 3.482, 13.281], [3.777, 1.014, 19.126], [7.091, 2.599, 19.267], [2.966, 5.99, 23.228], [8.216, 9.49, 23.237], [4.333, 2.491, 24.697], [9.671, 4.345, 20.605], [6.774, 2.49, 24.757], [8.736, 9.476, 21.189], [3.039, 4.271, 19.144], [8.218, 2.49, 23.236], [9.409, 7.617, 20.504], [2.965, 2.492, 23.223], [6.89, 2.29, 17.186], [8.384, 2.472, 21.026], [9.628, 7.737, 22.755], [0.39, 6.081, 20.977], [1.823, 5.954, 19.609], [7.084, 9.204, 18.589], [4.375, 7.739, 22.745], [2.709, 1.886, 12.928], [7.858, 7.591, 12.738], [3.251, 9.427, 14.978], [2.054, 7.121, 11.3], [0.128, 7.089, 10.87], [7.332, 5.583, 17.252], [6.774, 0.607, 19.444], [5.993, 1.711, 14.482], [1.362, 7.715, 17.287], [5.648, 1.508, 16.137], [8.388, 5.952, 21.16], [2.219, 3.913, 15.206], [5.731, 4.053, 18.886], [5.124, 10.368, 16.42], [5.9, 5.988, 18.042], [4.578, 5.41, 16.94], [10.056, 5.013, 15.867], [10.402, 2.639, 15.657], [4.888, 6.859, 14.508], [8.55, 3.98, 18.919], [5.68, 9.104, 20.155], [3.4, 9.778, 12.967], [0.624, 4.428, 14.555], [5.769, 7.777, 17.774]]}, "structure_after_r2SCAN": {"cell_angstrom": [10.5, 10.5, 30.0], "elements": "O O O O Si Si O Si Si Si Si O O Si O O O O Si O O O Si O O O Si Si O Si Si Si Si O O O O Si O O O Si O Si O O O O Si O O O O O O Si Si O Si O O O O O Si O O O O Si O O Hf O O O O O O O O O O O O O O Hf O Hf O Hf O O Hf O O O O O Hf Hf O Hf O O O O O Hf O Hf Hf Hf O Hf O Hf O Hf O O O O O O Hf Hf Hf O Hf O O O Hf Hf Hf O O O O Hf Hf O Hg O Hg O Hg O O O Mo Mo O O O O Mo O O O Hg O O O Mo O", "tags": "111001101011111101001001001001000101011101111011100000110100111010100101112111121122211222112212121121212222222112221212121211122212112121121112111111111111111111111111", "positions_angstrom": [[0.969, 2.415, 9.489], [3.94, 5.2, 11.908], [3.14, 8.943, 16.834], [1.158, 9.436, 7.316], [10.282, 9.322, 8.122], [7.509, 3.455, 11.787], [4.581, 7.884, 11.167], [3.871, 9.848, 6.63], [0.743, 0.896, 10.147], [7.702, 5.45, 6.582], [3.689, 0.295, 9.519], [6.408, 6.122, 10.958], [5.904, 3.42, 11.617], [7.774, 6.248, 11.83], [8.118, 2.15, 12.486], [1.451, 4.589, 11.17], [6.388, 6.367, 6.383], [10.45, 1.158, 11.533], [8.786, 3.986, 8.975], [4.925, 8.612, 6.46], [10.246, 4.632, 9.195], [4.45, 1.598, 8.952], [5.206, 7.167, 7.143], [8.492, 10.047, 12.282], [5.641, 7.363, 8.708], [8.546, 9.056, 5.542], [9.92, 0.022, 17.543], [4.771, 2.083, 7.439], [7.656, 3.997, 5.847], [1.191, 4.068, 9.642], [1.164, 9.407, 5.704], [3.706, 4.853, 8.039], [9.131, 0.048, 5.945], [4.663, 4.596, 9.389], [3.899, 6.18, 7.103], [8.134, 3.467, 10.308], [9.299, 10.493, 7.575], [2.409, 5.7, 11.97], [5.929, 9.459, 12.825], [8.464, 10.015, 17.05], [9.624, 7.906, 7.662], [7.329, 8.966, 12.167], [10.99, 0.025, 16.291], [9.205, 0.965, 12.588], [4.682, 10.36, 10.699], [0.422, 7.996, 5.296], [2.273, 0.406, 10.296], [7.0, 8.65, 10.588], [5.875, 7.488, 10.273], [3.931, 3.467, 7.207], [6.352, 2.299, 7.306], [4.395, 0.877, 6.395], [0.125, 0.099, 5.239], [2.744, 9.601, 5.446], [8.837, 6.584, 10.685], [0.554, 1.105, 15.082], [9.46, 7.758, 6.026], [2.303, 2.494, 17.777], [7.792, 2.586, 6.653], [8.871, 6.288, 5.806], [7.946, 4.817, 12.578], [1.892, 5.728, 13.546], [0.863, 7.581, 16.244], [8.246, 1.367, 5.663], [4.565, 9.314, 11.931], [8.867, 2.793, 7.864], [9.857, 0.852, 14.042], [2.251, 5.004, 8.737], [7.91, 5.144, 8.187], [4.545, 4.024, 10.95], [3.472, 9.816, 8.218], [0.05, 9.966, 9.6], [2.926, 1.654, 19.64], [4.0, 2.387, 21.221], [2.454, 9.213, 24.859], [4.081, 5.641, 21.238], [8.95, 7.334, 19.283], [1.299, 7.384, 19.036], [6.31, 5.846, 20.098], [7.696, 5.714, 24.861], [3.854, 7.305, 19.163], [10.146, 9.631, 18.87], [2.768, 7.462, 23.042], [10.511, 9.218, 24.809], [10.508, 5.722, 24.816], [2.012, 0.963, 14.342], [1.213, 4.598, 18.904], [6.548, 0.465, 24.43], [5.298, 3.972, 22.849], [9.14, 5.718, 23.34], [4.285, 9.289, 21.27], [5.121, 7.533, 20.686], [5.298, 0.465, 22.844], [8.024, 3.967, 23.046], [3.822, 3.678, 17.034], [8.023, 0.466, 23.045], [2.864, 5.888, 17.172], [5.254, 5.725, 24.807], [6.586, 2.29, 20.934], [4.972, 2.192, 16.565], [6.552, 3.966, 24.433], [5.787, 0.258, 20.733], [8.022, 7.466, 23.048], [5.372, 3.902, 20.685], [2.771, 0.465, 23.042], [10.55, 0.466, 22.855], [10.51, 2.216, 24.81], [7.697, 9.216, 24.862], [2.769, 3.969, 23.036], [3.886, 9.214, 23.326], [5.255, 9.217, 24.799], [10.591, 0.473, 20.589], [10.837, 3.338, 17.701], [1.306, 0.464, 24.436], [10.55, 3.969, 22.856], [6.548, 7.466, 24.434], [1.898, 0.039, 19.997], [1.306, 3.965, 24.437], [3.461, 2.804, 11.041], [1.304, 7.463, 24.44], [10.063, 1.486, 18.34], [2.452, 5.711, 24.86], [1.296, 2.439, 20.575], [2.453, 2.218, 24.853], [0.283, 3.601, 13.491], [4.714, 0.814, 19.234], [8.017, 2.309, 19.508], [3.889, 5.716, 23.328], [9.138, 9.216, 23.338], [5.256, 2.217, 24.798], [10.627, 4.072, 20.743], [7.697, 2.216, 24.857], [9.686, 9.204, 21.274], [3.957, 4.037, 19.104], [9.14, 2.216, 23.336], [10.314, 7.307, 20.679], [3.887, 2.218, 23.324], [7.627, 2.029, 17.435], [9.345, 2.17, 21.151], [10.551, 7.463, 22.856], [1.345, 5.791, 21.072], [2.743, 5.696, 19.67], [7.964, 8.915, 18.808], [5.298, 7.465, 22.846], [2.776, 1.95, 12.711], [7.701, 7.524, 12.861], [2.977, 9.409, 14.795], [2.126, 7.161, 11.318], [0.123, 7.078, 11.259], [8.228, 5.28, 17.329], [7.686, 0.342, 19.653], [6.853, 0.802, 14.925], [2.077, 7.512, 17.412], [6.445, 0.97, 16.575], [9.306, 5.667, 21.275], [2.817, 3.76, 15.222], [6.635, 3.804, 18.945], [5.882, 9.922, 17.187], [6.792, 5.526, 18.162], [5.416, 5.169, 16.863], [10.792, 4.944, 16.123], [10.93, 2.558, 15.76], [5.196, 7.876, 16.465], [9.41, 3.772, 19.11], [6.596, 8.83, 20.343], [3.318, 9.702, 12.867], [1.177, 4.4, 14.704], [6.69, 7.397, 18.033]]}, "run_times": ["melt and quench of 2 cells with the learned potential PET-MAD, 64 runs (168 atoms): 3,523 to 6,731 s each on 4 vCPUs (AMD EPYC, Intel Xeon).", "r²SCAN relaxation, 121 runs (168 atoms): 166 to 1,417 s each on 16 vCPUs (AMD EPYC, Intel Xeon).", "HSE06 single point, 3 runs (168 atoms): 482 to 1,076 s each on 16 vCPUs (AMD EPYC, Intel Xeon)."]}